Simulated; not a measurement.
{"formula": "CuGaSeS", "space_group": "I2_12_12_1", "property": "point defect", "of": {"defect": "Se on S's site"}, "method": {"name": "HSE06 supercell at one k-point, with the atoms held where r²SCAN left them after a search in PBEsol, and corrected for its size", "program": "VASP 6.6.1, with our DFT code for the band gap and the permittivities, and pydefect 0.10.1 for the correction", "known_error": "This sort of defect wasn't checked systematically, but donors' levels deeper than 0.1 eV were 0.3 eV from measured ones on average, and anion vacancies' 0.5 eV."}, "notes": ["Charges from +2 to −2 were calculated, in a supercell of 48 atoms whose images lie 10.2 Å apart. There, at one mean-value k-point, away from Γ, VASP relaxed 15 defect structures with PBEsol, and then, with r²SCAN, the best at each charge that the defect held. A relaxation stops, often at its first step in the second functional, once it is predicted to gain under 4 meV more in the first or 8 meV in the second, and that gain is counted. One that runs out of steps may have up to 50 meV left. The size correction (after Kumagai and Oba) uses a static permittivity of 10.4 to 11.2 by axis.", "VASP then ran HSE06 on one of the defect's structures and on the perfect cell, with the atoms held. Those are the states that were stable in r²SCAN or might become so, and the hybrid hasn't tested any other charge. The valence-band top is the perfect cell's highest level, moved by r²SCAN's step from its k-point to the true top, and the gap of 1.7 eV is HSE06's by our DFT code.", "An electron that might trap itself beside it wasn't sought. Only the nearest neighbours are listed, so longer bonds may be left out.", "The remaining notes are on the crystal's structure and ground state.", "r²SCAN puts Cu's and Ag's filled d levels too high, so such a compound's gap is typically 0.6 to 1.1 eV too narrow, and can close."], "values": {"host_band_gap_eV": 1.74, "stable_charges": [0], "transition_levels": []}, "structure": {"cell": {"a": 5.437, "b": 5.477, "c": 10.821}, "sites": [["Cu", "4c", 0, 0.25, 0.1101], ["Ga", "4c", 0, 0.25, 0.6216], ["Se", "4a", 0.7593, 0, 0.25], ["S", "4b", 0.25, 0.9949, 0]], "relaxed_in": "r²SCAN", "starting_structure": "a calculated one from the Materials Project"}, "ground_state": {"method": "r²SCAN", "program": "our DFT code", "energy_above_hull_meV_per_atom": 8, "magnetic_order": "none"}, "notes_on_the_results": {"notes": ["The defect is neutral at every Fermi level, with no level found in the gap. No positive state was found to be stable in the gap. No negative state was found to be stable in the gap.", "Counting from the valence-band top, the study from r²SCAN's energies, in the same gap, has no level in the gap.", "At a charge of 0, it has 2 Cu at 2.40 Å and 2 Ga at 2.41 Å, where S had 2 Cu at 2.28 Å and 2 Ga at 2.32 Å."]}, "run_times": {"this_property": ["Our DFT code, r²SCAN single point (8 atoms, 72 k-points): 7 s on 4 vCPUs (Intel Xeon 6975P-C).", "Our DFT code, HSE06 single point with band energies (8 atoms, 5×5×5 k-mesh, bands at 1 k-point): 80 s on 16 vCPUs (AMD EPYC).", "Our DFT code, r²SCAN single point with band energies (8 atoms, 128 k-points, bands at 4 k-points): 19 s on 4 vCPUs (AMD EPYC).", "Our DFT code, r²SCAN DFPT Γ-point phonons, permittivity and Born charges with their ground state (8 atoms, 128 k-points, 10×10×10 k-mesh for the density and further k-points of its own for the field's response): 81 s on 16 vCPUs (AMD EPYC).", "pydefect, finite-size charge corrections, 12 runs: 2 to 5 s each on 4 vCPUs, summing to 35 s.", "Its runs, timed or not, include those on the perfect crystal, and the semilocal search for the defect's structures."]}}